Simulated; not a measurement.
{"formula": "Mn4As3P", "space_group": "Pmm2", "property": "magnetic moments under pressure", "method": {"name": "r²SCAN, from cells of slightly less and more volume with the shape and atoms relaxed, at 0 K", "program": "dft", "known_error": "In our tests of r²SCAN on three strongly magnetic metals, the net moment's fall with pressure was within 12% of the measured one in two of them, but three times too small in YFe₂, and in 29 crystals whose d ln m/d ln V was 1 or more, another meta-GGA found no magnetic order in half, and typically differed by a factor of two in the rest."}, "notes": ["r²SCAN can give V, Cr or Mn moments that are too large, or that the real metal lacks, and may then make it far too soft. In one test, on ten metals in which a third or more of the atoms were of those elements and had at least 1 μB, three bulk moduli were 24 to 43% below the measured ones, and the rest within 18%.", "The remaining notes are on the crystal's structure and ground state.", "r²SCAN can give a metal moments that are too large, or that the real one lacks, and can choose the wrong order.", "r²SCAN's large moments on Mn made several metals' volumes over 5% too large in our tests."], "caution": "Some of these results are doubtful; see the notes after them.", "values": {"log_moment_slope_with_log_volume": 0.87, "hydrostatic_bulk_modulus_GPa": 66.8}, "structure": {"cell": {"a": 3.691, "b": 5.653, "c": 6.412}, "sites": [["Mn", "2g", 0, 0.2553, 0], ["Mn", "2h", 0.5, 0.2536, 0.4842], ["As", "1a", 0, 0, 0.3262], ["As", "1b", 0, 0.5, 0.6597], ["As", "1c", 0.5, 0, 0.8246], ["P", "1d", 0.5, 0.5, 0.1592]], "relaxed_in": "r²SCAN", "starting_structure": "a calculated one from the Open Quantum Materials Database"}, "ground_state": {"method": "r²SCAN", "program": "dft", "energy_above_hull_meV_per_atom": 17, "magnetic_order": "ferromagnetic"}, "notes_on_the_results": {"notes": ["With 2% less and more volume (steps of 0.02 in ln V), and the shape and atoms relaxed, in the same magnetic order, the pressure changes by +1.35 and −1.32 GPa, which is a bulk modulus of 66.8 GPa. Each 1% of volume changes a by 0.29%, b by 0.41% and c by 0.30%.", "The integral of the spin density's size, which is 2.04 μB per atom, changes by −1.78% when squeezed and by +1.68% when stretched, so d ln m/d ln V is 0.87. The net moment changes by −0.258 and +0.232 μB per formula unit.", "Its elastic constants give a hydrostatic bulk modulus of 70.4 GPa instead, so the modulus and any slopes are rough.", "The remaining notes are on the crystal's structure and ground state.", "The crystal's relaxation began in space group Pm with 8 atoms in the primitive cell, and ended within 0.03 Å of the higher symmetry of space group Pmm2."]}, "run_times": {"this_property": ["r²SCAN relaxation in a fixed cell, 6 runs (8 atoms, 672 k-points, spin-polarised): from 25 s (2 steps) to 40 s (3 steps) on 16 vCPUs (AMD EPYC), summing to 3.4 min."]}}